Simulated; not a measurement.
{"material": "amorphous Sb₁₅Ge₉S₄₄Te₃₂", "nominal_atomic_percent": {"Ge": 9.0, "S": 44.0, "Sb": 15.0, "Te": 32.0}, "how_its_cells_were_made": "A learned potential (a NEP) cooled 6 melts of about 100 atoms (starting temperature 1200 K) at 0.7 K/ps, under 0.3 GPa, and another, PET-MAD, annealed them. VASP, in r²SCAN+rVV10 without spin, then relaxed each glass's atoms and volume at 0 K. The melts were cooled under a load, which was chosen to bring six trial glasses near their measured densities. So fast a quench leaves more disorder than a real glass has, and the composition may really crystallise or unmix.", "cell": "Number 3 of 6. One cell's values scatter about the glass's.", "atoms_in_the_cell": {"Ge": 9, "S": 43, "Sb": 14, "Te": 31}, "structure": {"method": "A learned potential's quench, last relaxed in r²SCAN+rVV10 by our DFT code.", "cubic_cell_side_angstrom": 14.206, "positions_angstrom": {"Ge": [[6.2, 9.52, 12.05], [8.62, 0.5, 13.14], [9.11, 9.77, 12.46], [7.15, 5.88, 0.7], [11.21, 7.97, 5.6], [14.06, 7.76, 7.8], [8.18, 0.12, 9.69], [10.78, 12.56, 11.29], [9.89, 3.71, 0.13]], "S": [[7.78, 0.54, 0.99], [10.29, 13.23, 13.36], [10.42, 0.03, 9.91], [11.44, 2.45, 1.05], [4.86, 0.35, 9.33], [11.85, 12.63, 7.12], [12.76, 9.13, 4.48], [11.82, 12.11, 5.12], [11.21, 6.79, 10.18], [0.98, 6.7, 9.4], [12.71, 1.39, 4.94], [13.79, 13.2, 7.51], [12.93, 6.23, 1.81], [12.41, 6.52, 6.9], [13.41, 9.73, 8.54], [4.4, 7.8, 8.1], [6.98, 9.02, 6.09], [4.69, 8.67, 13.43], [5.54, 3.11, 3.36], [0.94, 9.76, 12.75], [9.22, 2.58, 12.5], [7.75, 12.64, 8.32], [5.96, 0.94, 6.04], [9.81, 10.7, 10.53], [1.49, 7.96, 6.3], [9.33, 9.91, 3.4], [8.12, 2.13, 8.8], [8.21, 4.1, 1.58], [5.17, 6.21, 1.64], [2.64, 11.33, 8.55], [8.31, 7.72, 0.99], [10.39, 5.71, 13.54], [9.3, 0.37, 5.46], [5.5, 10.4, 10.14], [13.81, 6.78, 12.42], [7.39, 10.96, 13.27], [10.09, 9.23, 7.03], [12.96, 12.18, 11.25], [0.49, 3.77, 0.13], [10.07, 6.56, 4.33], [7.1, 14.09, 11.64], [7.87, 8.05, 11.63], [3.79, 4.66, 9.99]], "Sb": [[5.48, 13.17, 7.45], [4.07, 3.98, 1.57], [11.02, 14.09, 3.8], [0.11, 7.2, 4.25], [5.81, 2.51, 7.93], [12.03, 5.14, 11.81], [0.75, 11.03, 6.98], [2.83, 5.9, 7.93], [12.9, 9.71, 11.65], [13.31, 3.72, 2.21], [7.98, 7.83, 3.52], [8.72, 10.78, 5.64], [0.7, 6.2, 0.33], [3.34, 9.27, 9.83]], "Te": [[3.72, 12.72, 14.09], [0.43, 0.53, 2.25], [13.53, 1.65, 11.18], [2.11, 1.4, 7.27], [11.48, 3.46, 5.2], [4.19, 6.75, 11.97], [1.72, 3.75, 10.99], [7.28, 6.27, 8.8], [4.72, 9.11, 5.07], [12.44, 2.35, 8.67], [1.91, 4.3, 4.05], [7.45, 4.68, 6.48], [11.14, 9.42, 14.03], [2.49, 0.93, 0.26], [6.53, 5.1, 12.38], [2.08, 8.76, 2.85], [0.33, 3.5, 7.35], [2.24, 11.68, 12.0], [1.95, 1.06, 10.41], [5.37, 2.83, 13.41], [2.51, 1.26, 4.35], [9.0, 2.46, 4.33], [12.75, 11.13, 1.83], [5.5, 10.02, 2.59], [1.37, 11.57, 2.74], [8.51, 12.57, 1.97], [4.64, 4.58, 5.1], [13.64, 13.05, 0.12], [9.76, 5.04, 9.26], [6.17, 12.57, 3.48], [2.92, 12.6, 4.89]]}}, "density": {"method": "The volume that VASP's r²SCAN+rVV10 gave after the learned potential's quench.", "known_error": "It was about 4% under the measured density in 32 chalcogenide glasses and films.", "g_per_cm3": 4.46}, "thermal_conductivity": {"method": "Calculated by the harmonic theory of Allen and Feldman, in r²SCAN+rVV10 without spin, by our plane-wave PAW DFT code. That relaxed the cell's atoms again at its volume, to 0.003 eV/Å, and found its force constants by perturbation theory, at 300 eV and Γ. They were interpolated to 4×4×4 wavevectors, with the long-ranged forces of the Born charges. A mode's diffusivity sums its couplings to the others by the heat flux, and we gave that sum's delta function a Gaussian's standard deviation of 0.42 meV, which is four spacings of the lower half of the modes. The modes have Bose–Einstein statistics, and the structure is frozen at every temperature. Anharmonicity, the long free paths of sound waves, any electrons' heat and a film's interfaces are left out.", "known_error": "It usually reads low, and it failed its check on changes. For about 35 chalcogenide glasses and films at room temperature, it gave a median of about 0.75 of the measured value, and 0.6 to 1.15 for eight in ten. Most bulk selenides read about 0.7, as did Ge₂Sb₂Te₅, the best-measured film, while one laboratory's films and two Te-rich glasses mostly read high. It followed the changes among bulk Ge–Ga–Se glasses, but among like tellurides it did worse than assuming none. Other temperatures are unchecked, and many such glasses soften or crystallise below 600 K.", "at_300_k_w_per_m_k": 0.154, "along_x_y_and_z_at_300_k_w_per_m_k": [0.162, 0.147, 0.154], "by_temperature_w_per_m_k": {"100 K": 0.138, "150 K": 0.147, "200 K": 0.151, "250 K": 0.153, "300 K": 0.154, "400 K": 0.155, "500 K": 0.156, "600 K": 0.156}}, "dielectric_response": {"method": "Perturbation theory in r²SCAN+rVV10 by our DFT code, on one shifted k-point, with the ions' part from the harmonic modes at Γ. One soft mode can dominate that part in a cell.", "known_error": "These weren't checked against measurements, and defect levels in a quenched cell's gap can inflate them. In 99 chalcogenide cells the electronic constant was a median 6% above that of a method in VASP, and the static one 9%. In this cell, the program warned that the k-points may be too few for this response.", "electronic_dielectric_constant": 11.2, "static_dielectric_constant": 25.2, "mean_born_charges_e": {"Ge": 3.05, "S": -1.82, "Sb": 3.37, "Te": 0.12}}, "run_times": ["r²SCAN+rVV10 relaxation, perturbation theory with a field and Allen–Feldman sums in our DFT code (97 atoms): 702 s on 16 vCPUs (AMD EPYC)."]}